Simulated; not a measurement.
{"formula": "La6In2CO", "space_group": "Fm-3m", "property": "orbital make-up of the electronic states", "method": {"name": "r²SCAN, with Löwdin's projections of the states", "program": "our DFT code", "known_error": "In our tests on 61 crystals, our DFT code and VASP agreed within 0.05 eV on a centre and 1 point on a share nine times in ten, but another choice of orbitals often changes a share by 10 to 60% of itself, and typically moves a centre by 0.1 eV, or by 0.3 for an early metal's d and 0.7 for a metal's p."}, "notes": ["Our DFT code projects the states on free atoms' orbitals, made orthogonal by Löwdin's method, and our own script averages over energy, so counts and shares are approximate.", "A shell's centre is the mean energy of the middle 80% of its filled states, over all its element's atoms, and its marks are the means around their 10% and 90% points. Its count includes its share of the bonds, so a formally empty shell has one too.", "What a shell has below the lowest energy that is counted, as in the 2s bands of N, O and F, is left out, so its count can be short.", "Energies are from the Fermi level, and states are counted down to −12 eV, or −17 for In 5s. A shell may have gaps between its marks, so its centre is a mean and needn't be a level. Weight in a distant band can pull a mark far out, and the centre too.", "Densities of states are of both spins, and are converged to about 5%, except beside narrow peaks and in dips. Those at the Fermi level are averaged over about 0.1 eV, so beside a steep edge they take in its tail.", "The rest of the states lies in shells that aren't named, such as most elements' outer s, or in no orbital, as between the atoms. Most metals' empty p shells aren't projected on, so their neighbours' counts and shares take in part of that weight.", "The d shell of La is wide enough to take in part of the neighbours' states, so its weight in the filled states and at the Fermi level can be too high.", "The f shell of La is empty in the free atom, so its count is mixed in from other states, and its weight in the filled states and at the Fermi level depends much on the projection.", "These states are calculated without spin–orbit coupling, which would split In 5p."], "values": {"filled_shells": {"La 5d": {"electrons_per_atom": 1.9, "centre_eV": -1.69, "lower_mark_eV": -5.5, "upper_mark_eV": -0.3}, "La 4f": {"electrons_per_atom": 0.2, "centre_eV": -1.81, "lower_mark_eV": -5.3, "upper_mark_eV": -0.3}, "In 5s": {"electrons_per_atom": 1.2, "centre_eV": -5.08, "lower_mark_eV": -5.4, "upper_mark_eV": -4.5}, "In 5p": {"electrons_per_atom": 2.3, "centre_eV": -1.09, "lower_mark_eV": -1.9, "upper_mark_eV": -0.4}, "C 2p": {"electrons_per_atom": 3.0, "centre_eV": -1.83, "lower_mark_eV": -2.5, "upper_mark_eV": -1.5}, "O 2p": {"electrons_per_atom": 4.8, "centre_eV": -4.99, "lower_mark_eV": -5.2, "upper_mark_eV": -3.9}}, "states_at_the_fermi_level_per_eV_per_atom": 0.45, "mean_states_per_eV_per_atom_in_ranges_from_the_fermi_level": {"−1.5 to 0 eV": 0.76, "−0.3 to 0 eV": 0.5, "0 to 0.3 eV": 0.45, "0 to 1.5 eV": 1.02}, "shares_at_the_fermi_level_percent": {"La 5d": 80, "La 4f": 7, "In 5p": 7, "C 2p": 1, "O 2p": 1, "the rest": 3}, "states_at_the_fermi_level_per_eV_per_atom_of_its_element": {"La 5d": 0.61, "La 4f": 0.056, "In 5s": 0.002, "In 5p": 0.17, "C 2p": 0.045, "O 2p": 0.028}}, "structure": {"cell": {"a": 10.34}, "sites": [["La", "24e", 0.2487, 0, 0], ["In", "8c", 0.25, 0.25, 0.25], ["C", "4a", 0, 0, 0], ["O", "4b", 0.5, 0.5, 0.5]], "relaxed_in": "r²SCAN", "starting_structure": "a calculated one from the Alexandria database"}, "ground_state": {"method": "r²SCAN", "program": "our DFT code", "energy_above_hull_meV_per_atom": 0, "magnetic_order": "none"}, "notes_on_the_results": {"notes": ["Within 1.5 eV of the Fermi level the density of states, per eV and atom and averaged over about 0.1 eV, is highest (1.79) at +1.20 eV. Within 1.5 eV of the Fermi level it is lowest (0.35) at +0.30 eV."]}, "run_times": {"this_property": ["Our DFT code, r²SCAN single point with density of states (10 atoms, 6×6×6 k-mesh, 11×11×11 k-mesh for the density of states): 35 s on 4 vCPUs (AMD EPYC)."]}}